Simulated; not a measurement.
{"formula": "Sr2TeS", "space_group": "P6_3/mmc", "property": "Bader charges", "method": {"name": "r²SCAN+rVV10, with Bader's analysis of the density", "program": "our DFT code", "known_error": "In our tests on over 100 crystals, our DFT code's and VASP's mean charges of an element differed by 0.01 e in the median, and by about 0.3 e at most, in perchlorates, where our DFT code's match a calculation with all the electrons."}, "notes": ["A Bader charge is not an oxidation state: in a salt it's usually smaller, and in an alloy it also counts how the atoms share the space.", "Our own script averages the atoms' charges, and gives any maximum of the density on a bond between two like atoms of a non-metal or metalloid to those atoms.", "The values leave out spin–orbit coupling.", "The remaining notes are on the crystal's structure and ground state.", "The gap in r²SCAN+rVV10 is typically 20 to 30% too narrow, by our tests.", "With spin–orbit coupling a gap in r²SCAN+rVV10 is usually too narrow, so it needn't be nearer the real one than the gap without."], "values": {"mean_charges_e": {"Sr": 1.5, "Te": -1.45, "S": -1.54}, "mean_basin_volumes_Å3": {"Sr": 19.9, "Te": 50.1, "S": 38.2}}, "structure": {"cell": {"a": 4.447, "c": 14.952}, "sites": [["Sr", "4f", "1/3", "2/3", 0.6119], ["Te", "2c", "1/3", "2/3", 0.25], ["S", "2a", 0, 0, 0]], "relaxed_in": "r²SCAN+rVV10", "starting_structure": "a calculated one from the Alexandria database"}, "ground_state": {"method": "r²SCAN+rVV10", "program": "our DFT code", "energy_above_hull_meV_per_atom": 63, "magnetic_order": "none"}, "run_times": {"this_property": ["Our DFT code, r²SCAN+rVV10 single point with Bader charges (8 atoms, 243 k-points): 13 s on 4 vCPUs (AMD EPYC)."]}}